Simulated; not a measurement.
{"material": "amorphous SiO₂/largely crystalline HfO₂ with an oxide layer of 75% La and 25% Sn", "family": "dipole layers between amorphous silica and largely crystalline hafnia", "design": {"dopant": "Sn", "codopant": "La", "share": 75}, "added_cations_1e14_per_cm2": {"La": 5.44, "Sn": 1.81}, "method": "Learned potentials made this structure. NEP89 quenched the two films, and PET-MAD relaxed them, and then, with every mass set to 25 u, melted the middle of the stack at 5000 K, held it at 3200 K for 4.5 ps, cooled it to 1400 K in 9 ps and then to 100 K, and relaxed it. r²SCAN at 500 eV (PAW, Γ point, dipole correction) then relaxed it for up to 12 steps, towards 0.12 eV/Å. Atoms tagged 0 stayed where the potentials put them, and those tagged 2 moved as one body. The undoped stacks' and crystalline oxides' values were calculated beforehand in the DFT code, with the same PAW files. A threshold shift is the vacuum step of a blank, which is the same stack with a layer of HfO₂, less this stack's.", "check_against_measurements": "This method missed its check: for six elements, differences between mean shifts were 0.32 V off, where 0.25 was allowed and predicting no change gives 0.44. That supports a large change's direction, and not its size. The other quantities are unchecked. No measured shift was compared for Sn.", "limits": "There is no silicon channel, gate metal or fixed charge, and the layer was put at the interface by hand. The potentials have no explicit long-range electrostatics. PET-MAD's energies favour large dipoles more than r²SCAN's do, so it probably exaggerates differences between layers. The slab's free faces can set its gap. The melt's height is fixed by an assumed volume for each oxide, which the added thickness mostly repeats.", "note": "This is one small glass. Its step scatters from glass to glass by 0.6 to 1.2 V, depending on the layer, so only the mean of many is a prediction. A state's shares are as the DFT code divides it among the atoms, and another division would give other shares.", "zero_of_the_shifts": "The blank only adds HfO₂ to HfO₂, which should shift nothing, yet its vacuum step lies 0.26 ± 0.05 V from that of the stack with no layer, for an unknown cause. So the zero of these shifts is unsure by about that much, and those from the blank were mostly more negative than the measured ones.", "threshold_shift_of_all_cells_V": {"mean": -0.511, "standard_error": 0.065, "cells": 123, "mean_from_the_stack_with_no_layer": -0.237}, "r2SCAN": {"vacuum_step_hafnia_less_silica_eV": -1.774, "slab_gap_eV": 3.381, "highest_filled_state_shares": {"O": 0.95, "Si": 0.0, "Hf": 0.0, "La": 0.03, "Sn": 0.01}, "lowest_empty_state_shares": {"O": 0.4, "Si": 0.0, "Hf": 0.59, "La": 0.0, "Sn": 0.01}, "threshold_shift_V": 0.152, "largest_force_left_eV_per_angstrom": 0.101, "dopants": {"La": {"effective_coordination_number": 5.31, "oxygen_bond_angstrom": 2.433, "share_of_its_oxygens_on_Si": 0.36, "share_of_its_oxygens_on_Hf": 0.52}, "Sn": {"effective_coordination_number": 5.11, "oxygen_bond_angstrom": 2.047, "share_of_its_oxygens_on_Si": 0.1, "share_of_its_oxygens_on_Hf": 0.6}}, "Si_O_Si_bridges": 44, "oxygens_on_one_Si": 8, "O_O_bonds": 0}, "structure_from_the_learned_potentials": {"cell_angstrom": [10.5, 10.5, 30.0], "elements": "O Si O Si O O O Si Si Si Si O O O O O O O Si O O O O O O O O Si Si O O O Si Si Si Si O O O O O Si O Si Si O O Si O O O Si Si Si O O Si O O O O O O O O O O Si Si O O Si O O O O Hf O Hf O Hf O O O O O O O Hf O O O O Hf O Hf Hf Hf Hf Hf O O O O O O O O Hf Hf O O O O O O O O Hf Hf O O Hf O Hf O O Hf O Hf O Hf O O Hf O Hf O Hf Hf O Hf O O O La O Sn O O Sn La O O O O La O O La O O O La La", "tags": "111000110111011110001100110111010010110011110001111000000001000001000001122112111111121221121221221122221211112111222112122222222112112122121122111111111111111111111", "positions_angstrom": [[7.533, 5.896, 12.785], [0.91, 2.329, 11.634], [6.471, 2.385, 10.179], [8.991, 2.382, 6.597], [5.299, 9.043, 7.496], [9.316, 6.219, 5.511], [10.364, 3.213, 10.77], [8.782, 0.91, 11.784], [4.609, 7.704, 8.079], [0.4, 4.716, 10.442], [6.225, 2.446, 11.803], [1.899, 9.812, 10.131], [9.418, 9.768, 7.858], [7.06, 9.956, 14.523], [7.167, 5.489, 10.181], [10.444, 8.34, 10.1], [4.098, 5.331, 9.883], [3.86, 3.095, 8.384], [1.38, 1.75, 6.956], [6.755, 5.609, 5.504], [2.241, 1.69, 10.959], [4.694, 7.85, 9.659], [10.026, 8.776, 5.51], [5.055, 3.831, 6.245], [5.885, 4.019, 12.096], [8.702, 0.985, 10.172], [8.08, 2.36, 7.951], [4.034, 6.77, 10.662], [1.419, 5.051, 13.15], [10.308, 4.834, 18.475], [10.437, 7.407, 7.709], [9.041, 8.009, 14.114], [5.292, 5.45, 6.177], [2.692, 6.386, 6.528], [2.506, 0.689, 9.633], [8.342, 5.941, 9.137], [5.162, 6.556, 11.811], [9.808, 5.525, 9.655], [0.071, 2.704, 6.869], [8.96, 0.892, 5.893], [1.811, 4.29, 9.805], [1.354, 8.523, 10.939], [0.656, 5.547, 11.805], [8.493, 9.486, 13.896], [9.948, 10.167, 6.36], [8.339, 5.241, 7.696], [8.464, 3.611, 5.678], [7.495, 1.546, 9.229], [9.593, 0.009, 14.632], [1.15, 8.773, 12.493], [9.28, 3.023, 14.408], [4.161, 2.634, 6.862], [5.199, 0.071, 8.011], [8.218, 5.172, 6.077], [0.951, 0.298, 6.358], [2.693, 2.35, 6.191], [10.4, 7.28, 6.078], [2.547, 5.174, 7.621], [3.906, 0.121, 8.989], [7.688, 1.947, 12.403], [8.208, 7.57, 8.978], [5.4, 6.366, 7.544], [3.919, 6.022, 5.494], [6.625, 0.3, 8.719], [1.715, 1.569, 8.519], [10.363, 1.223, 12.262], [4.995, 1.237, 6.885], [9.597, 8.398, 8.708], [3.162, 4.442, 8.949], [3.12, 7.67, 7.422], [1.366, 6.71, 5.676], [6.467, 5.526, 11.687], [2.982, 5.191, 13.372], [1.883, 9.673, 24.502], [1.884, 6.175, 24.506], [1.608, 8.364, 18.4], [2.993, 9.445, 17.331], [1.882, 2.673, 24.502], [10.047, 9.38, 17.681], [8.026, 5.327, 19.795], [3.641, 0.851, 20.307], [0.036, 0.614, 18.757], [7.894, 5.288, 16.712], [0.317, 6.136, 20.914], [4.575, 8.479, 18.402], [4.288, 4.425, 22.493], [8.084, 10.096, 20.148], [9.538, 4.431, 22.491], [3.034, 7.924, 24.078], [2.98, 0.821, 18.283], [3.174, 3.002, 16.582], [9.542, 7.923, 22.493], [5.414, 2.001, 15.403], [3.031, 0.924, 24.075], [6.809, 0.926, 22.689], [8.852, 6.306, 17.997], [0.448, 9.673, 22.973], [5.699, 6.175, 22.977], [1.18, 7.956, 20.26], [7.978, 8.213, 20.573], [9.535, 0.93, 22.49], [1.563, 4.425, 22.688], [9.575, 9.677, 24.441], [9.573, 2.678, 24.442], [8.444, 2.68, 19.971], [9.576, 6.175, 24.448], [10.344, 1.981, 16.496], [3.312, 8.892, 15.459], [9.561, 0.98, 20.384], [3.967, 4.509, 20.4], [6.813, 4.426, 22.687], [5.46, 6.128, 20.851], [2.944, 2.757, 20.223], [9.772, 7.57, 16.738], [4.285, 0.925, 22.492], [7.136, 6.175, 24.505], [4.326, 9.676, 24.45], [7.274, 7.798, 18.78], [4.741, 2.037, 17.359], [8.28, 0.926, 24.074], [0.308, 2.677, 20.826], [4.326, 6.172, 24.446], [8.285, 7.924, 24.077], [1.568, 7.924, 22.686], [3.031, 4.423, 24.076], [7.132, 2.677, 24.503], [6.816, 7.924, 22.688], [5.695, 2.676, 22.976], [7.134, 9.674, 24.503], [6.33, 9.733, 18.459], [5.917, 9.102, 20.698], [5.696, 9.674, 22.977], [1.049, 9.824, 16.469], [5.332, 0.854, 19.324], [0.446, 2.675, 22.973], [1.323, 3.316, 12.919], [8.283, 4.426, 24.076], [1.56, 0.924, 22.686], [9.788, 4.409, 20.349], [0.448, 6.176, 22.977], [4.852, 4.115, 18.668], [6.776, 3.688, 19.356], [4.29, 7.93, 22.495], [4.322, 2.674, 24.445], [8.097, 10.138, 17.411], [0.935, 8.255, 14.646], [0.332, 9.704, 20.963], [4.379, 7.808, 20.316], [5.622, 3.091, 20.879], [2.892, 6.425, 20.231], [0.306, 1.705, 14.579], [4.826, 10.314, 14.414], [5.103, 10.465, 16.898], [6.731, 2.536, 17.717], [2.213, 1.271, 14.34], [0.612, 5.711, 14.372], [8.768, 5.508, 14.563], [5.063, 1.617, 12.557], [3.003, 9.393, 20.528], [1.299, 2.618, 17.992], [9.72, 7.971, 19.403], [8.468, 9.929, 12.31], [2.512, 7.309, 10.856], [7.904, 1.618, 15.878], [3.722, 3.121, 14.123]]}, "structure_after_r2SCAN": {"cell_angstrom": [10.5, 10.5, 30.0], "elements": "O Si O Si O O O Si Si Si Si O O O O O O O Si O O O O O O O O Si Si O O O Si Si Si Si O O O O O Si O Si Si O O Si O O O Si Si Si O O Si O O O O O O O O O O Si Si O O Si O O O O Hf O Hf O Hf O O O O O O O Hf O O O O Hf O Hf Hf Hf Hf Hf O O O O O O O O Hf Hf O O O O O O O O Hf Hf O O Hf O Hf O O Hf O Hf O Hf O O Hf O Hf O Hf Hf O Hf O O O La O Sn O O Sn La O O O O La O O La O O O La La", "tags": "111000110111011110001100110111010010110011110001111000000001000001000001122112111111121221121221221122221211112111222112122222222112112122121122111111111111111111111", "positions_angstrom": [[7.591, 5.882, 12.807], [0.991, 2.296, 11.601], [6.571, 2.354, 10.206], [8.991, 2.382, 6.597], [5.299, 9.043, 7.496], [9.316, 6.219, 5.511], [10.402, 3.178, 10.786], [8.924, 0.806, 11.744], [4.609, 7.704, 8.079], [0.406, 4.692, 10.459], [6.374, 2.377, 11.827], [1.897, 9.8, 10.116], [9.418, 9.768, 7.858], [7.417, 9.801, 14.546], [7.189, 5.456, 10.187], [10.463, 8.316, 10.095], [4.128, 5.299, 9.872], [3.86, 3.095, 8.384], [1.38, 1.75, 6.956], [6.755, 5.609, 5.504], [2.331, 1.686, 10.924], [4.722, 7.822, 9.662], [10.026, 8.776, 5.51], [5.055, 3.831, 6.245], [6.023, 3.943, 12.147], [8.766, 0.894, 10.133], [8.08, 2.36, 7.951], [4.072, 6.725, 10.661], [1.603, 4.927, 13.116], [10.708, 4.591, 18.503], [10.437, 7.407, 7.709], [9.332, 7.838, 14.068], [5.292, 5.45, 6.177], [2.692, 6.386, 6.528], [2.512, 0.672, 9.618], [8.342, 5.941, 9.137], [5.213, 6.483, 11.792], [9.802, 5.514, 9.696], [0.071, 2.704, 6.869], [8.96, 0.892, 5.893], [1.813, 4.29, 9.8], [1.384, 8.497, 10.928], [0.714, 5.461, 11.855], [8.821, 9.33, 13.858], [9.948, 10.167, 6.36], [8.339, 5.241, 7.696], [8.464, 3.611, 5.678], [7.549, 1.505, 9.226], [9.963, -0.205, 14.606], [1.254, 8.738, 12.491], [9.505, 2.818, 14.396], [4.161, 2.634, 6.862], [5.199, 0.071, 8.011], [8.218, 5.172, 6.077], [0.951, 0.298, 6.358], [2.693, 2.35, 6.191], [10.4, 7.28, 6.078], [2.547, 5.174, 7.621], [3.906, 0.121, 8.989], [7.834, 1.834, 12.392], [8.208, 7.57, 8.978], [5.4, 6.366, 7.544], [3.919, 6.022, 5.494], [6.625, 0.3, 8.719], [1.715, 1.569, 8.519], [10.501, 1.138, 12.202], [4.995, 1.237, 6.885], [9.597, 8.398, 8.708], [3.162, 4.442, 8.949], [3.12, 7.67, 7.422], [1.366, 6.71, 5.676], [6.534, 5.475, 11.709], [3.175, 5.05, 13.23], [2.302, 9.425, 24.528], [2.303, 5.928, 24.532], [2.021, 8.149, 18.431], [3.389, 9.239, 17.344], [2.3, 2.425, 24.528], [10.434, 9.166, 17.728], [8.42, 5.083, 19.769], [4.051, 0.61, 20.32], [0.421, 0.403, 18.784], [8.299, 5.114, 16.667], [0.717, 5.881, 20.945], [4.975, 8.262, 18.412], [4.707, 4.178, 22.518], [8.502, 9.848, 20.159], [9.956, 4.183, 22.517], [3.452, 7.676, 24.104], [3.386, 0.616, 18.3], [3.509, 2.831, 16.604], [9.96, 7.675, 22.519], [5.706, 1.841, 15.408], [3.449, 0.676, 24.101], [7.227, 0.678, 22.715], [9.264, 6.079, 17.982], [0.866, 9.426, 22.998], [6.117, 5.927, 23.003], [1.588, 7.707, 20.277], [8.38, 7.962, 20.584], [9.953, 0.682, 22.516], [1.982, 4.178, 22.714], [9.993, 9.43, 24.466], [9.991, 2.43, 24.468], [8.822, 2.436, 20.014], [9.994, 5.927, 24.474], [10.674, 1.789, 16.477], [3.666, 8.736, 15.45], [9.956, 0.745, 20.417], [4.365, 4.248, 20.429], [7.231, 4.179, 22.712], [5.877, 5.886, 20.874], [3.347, 2.518, 20.276], [10.16, 7.386, 16.751], [4.703, 0.677, 22.518], [7.554, 5.927, 24.531], [4.744, 9.428, 24.476], [7.684, 7.564, 18.791], [5.092, 1.866, 17.355], [8.698, 0.678, 24.1], [0.694, 2.444, 20.843], [4.744, 5.925, 24.472], [8.703, 7.676, 24.102], [1.986, 7.677, 22.712], [3.449, 4.175, 24.102], [7.55, 2.429, 24.529], [7.234, 7.676, 22.714], [6.113, 2.428, 23.002], [7.552, 9.426, 24.529], [6.73, 9.513, 18.472], [6.339, 8.844, 20.721], [6.114, 9.426, 23.003], [1.429, 9.621, 16.513], [5.745, 0.614, 19.369], [0.864, 2.428, 22.999], [1.445, 3.22, 12.904], [8.701, 4.178, 24.102], [1.978, 0.677, 22.712], [10.167, 4.174, 20.371], [0.866, 5.928, 23.002], [5.234, 3.856, 18.686], [7.172, 3.44, 19.374], [4.709, 7.683, 22.521], [4.74, 2.427, 24.47], [8.482, 9.924, 17.428], [1.226, 8.11, 14.654], [0.743, 9.465, 20.985], [4.793, 7.564, 20.324], [6.028, 2.864, 20.905], [3.305, 6.188, 20.257], [0.558, 1.546, 14.546], [5.176, 10.164, 14.405], [5.491, 10.272, 16.912], [7.099, 2.31, 17.727], [2.466, 1.196, 14.308], [0.873, 5.558, 14.401], [8.993, 5.371, 14.464], [5.227, 1.526, 12.579], [3.432, 9.155, 20.562], [1.642, 2.403, 17.981], [10.129, 7.722, 19.43], [8.691, 9.813, 12.288], [2.546, 7.275, 10.833], [8.219, 1.401, 15.889], [3.936, 3.006, 14.136]]}, "run_times": ["melt and quench of 2 cells with the learned potential PET-MAD, 64 runs (165 atoms): 2,073 to 5,273 s each on 4 vCPUs (AMD EPYC, Intel Xeon).", "r²SCAN relaxation, 128 runs (165 atoms): 131 to 2,076 s each on 16 vCPUs (AMD EPYC, Intel Xeon).", "HSE06 single point, 4 runs (165 atoms): 405 to 463 s each on 16 vCPUs (AMD EPYC)."]}